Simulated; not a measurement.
{"formula": "Cu2Ge3Te4", "space_group": "C2/m", "property": "Bader charges", "method": {"name": "r²SCAN+rVV10, with Bader's analysis of the density", "program": "our DFT code", "known_error": "In our tests on over 100 crystals, our DFT code's and VASP's mean charges of an element differed by 0.01 e in the median, and by about 0.3 e at most, in perchlorates, where our DFT code's match a calculation with all the electrons."}, "notes": ["A Bader charge is not an oxidation state: in a salt it's usually smaller, and in an alloy it also counts how the atoms share the space.", "Our own script averages the atoms' charges, and gives any maximum of the density on a bond between two like atoms of a non-metal or metalloid to those atoms.", "The values leave out spin–orbit coupling.", "The remaining notes are on the crystal's structure and ground state.", "r²SCAN+rVV10 puts Cu's and Ag's filled d levels too high, so such a compound's gap is typically 0.6 to 1.1 eV too narrow, and can close."], "structure": {"cell": {"a": 13.747, "b": 4.232, "c": 9.433, "beta": 127.75}, "sites": [["Cu", "4i", 0.3038, 0, 0.5918], ["Ge", "2a", 0, 0, 0], ["Ge", "4i", 0.3741, 0, 0.2357], ["Te", "4i", 0.0662, 0, 0.36], ["Te", "4i", 0.3167, 0, 0.8966]], "relaxed_in": "r²SCAN+rVV10", "starting_structure": "a calculated one from the Alexandria database"}, "values": {"mean_charges_e": {"Cu": 0.2, "Ge": 0.45, "Te": -0.43}, "mean_basin_volumes_Å3": {"Cu": 14.9, "Ge": 20.8, "Te": 31.2}}, "ground_state": {"method": "r²SCAN+rVV10", "program": "our DFT code", "energy_above_hull_meV_per_atom": 125, "magnetic_order": "none"}, "run_times": {"this_property": ["Our DFT code, r²SCAN+rVV10 single point with Bader charges (9 atoms, 200 k-points): 15 s on 16 vCPUs (AMD EPYC)."]}}